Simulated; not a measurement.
{"formula": "Zr2Ni4GaSb", "space_group": "P-3m1", "property": "relaxed structure and formation energy", "method": {"name": "r²SCAN", "program": "dft", "known_error": "On alloys and other crystals with few anions or none in our tests, it missed measured formation enthalpies by 0.05 eV per atom and volumes by 1.5% on average. Its competing phases and elements may have used any of our builds. Put on one zero, their energies agreed within 0.13 meV per atom in nine of ten, but about one magnetic run in fifty ended in another state."}, "notes": ["A learned potential took the relaxation's first steps, and DFT finished it. No distortion of lower symmetry was looked for, except any that an order of spins or orbitals brings, so the crystal may be unstable against one.", "The values with spin–orbit coupling rest on a further run, with no atom moved. All the others leave it out.", "The hull is built from a list of measured and predicted phases of these elements, in the same method. Most of those were relaxed by a learned potential and then loosely by DFT, which in a few left the potential's cell as it was.", "In our tests the cohesive energies of 22 transition metals missed by 0.4 eV per atom on average, and a compound carries its elements' errors in proportion.", "The states at the Fermi level are averaged over about 0.1 eV.", "A label such as Ni1 counts that element's sites, in the structure's order.", "Our list of phases has no other structure of this formula, so none was compared."], "values": {"formation_energy_eV_per_atom": -0.597, "energy_above_hull_meV_per_atom": 24, "cohesive_energy_eV_per_atom": 5.02, "band_gap_eV": 0.0, "states_at_fermi_level_per_eV_per_atom": 0.55, "unenhanced_sommerfeld_coefficient_mJ_per_K2_per_mol_of_atoms": 1.29, "density_g_per_cm3": 8.35, "volume_Å3_per_atom": 15.13, "magnetic_order": "none", "formation_energy_with_spin_orbit_eV_per_atom": -0.596, "band_gap_with_spin_orbit_eV": 0.0, "states_at_fermi_level_with_spin_orbit_per_eV_per_atom": 0.55, "dimensions_of_bonding": 3, "is_polar": false, "nearest_neighbours_Å": {"Ni–Ga": 2.47, "Ni–Sb": 2.52, "Zr–Ni": 2.63}, "neighbours": {"Zr": "8 Ni at 2.63 to 2.95 Å, 3 Ga at 3.10 Å and 3 Sb at 3.19 Å", "Ni1": "3 Sb at 2.52 Å, 4 Ni (1 at 2.61 and 3 at 2.90 Å) and 4 Zr (3 at 2.71 and 1 at 2.95 Å)", "Ni2": "3 Ga at 2.47 Å, 4 Ni (1 at 2.61 and 3 at 2.72 Å) and 4 Zr (1 at 2.63 and 3 at 2.73 Å)", "Ga": "6 Ni at 2.47 Å and 6 Zr at 3.10 Å", "Sb": "6 Ni at 2.52 Å and 6 Zr at 3.19 Å"}, "lowest_mixture_of_other_formulas": [{"formula": "Zr6Ni16Ga7", "space_group": "Fm-3m", "share_of_atoms": 0.42, "formation_energy_eV_per_atom": -0.557, "structure_is_by_analogy": true}, {"formula": "Zr3Ni4Sb4", "space_group": "I-42m", "share_of_atoms": 0.279, "formation_energy_eV_per_atom": -0.731, "structure_is_from": "OQMD"}, {"formula": "ZrNi3", "space_group": "P6_3/mmc", "share_of_atoms": 0.159, "formation_energy_eV_per_atom": -0.441, "structure_is_from": "the Materials Project"}, {"formula": "Zr2Ni2GaSb", "space_group": "I-42d", "share_of_atoms": 0.141, "formation_energy_eV_per_atom": -0.792, "structure_is_from": "OQMD"}], "energy_above_that_mixture_meV_per_atom": 24}, "structure": {"cell": {"a": 4.131, "c": 8.188}, "sites": [["Zr", "2d", "1/3", "2/3", 0.2412], ["Ni", "2d", "1/3", "2/3", 0.6011], ["Ni", "2d", "1/3", "2/3", 0.92], ["Ga", "1a", 0, 0, 0], ["Sb", "1b", 0, 0, 0.5]], "relaxed_in": "r²SCAN", "before_relaxation": {"source": "a calculated one from the Open Quantum Materials Database", "space_group": "P-3m1", "cell": {"a": 4.182, "c": 8.198}, "sites": [["Zr", "2d", "1/3", "2/3", 0.2396], ["Ni", "2d", "1/3", "2/3", 0.5967], ["Ni", "2d", "1/3", "2/3", 0.9168], ["Ga", "1a", 0, 0, 0], ["Sb", "1b", 0, 0, 0.5]]}}, "notes_on_the_results": {"notes": ["The formation energy is relative to ω-Zr (lower in r²SCAN than its usual form), ferromagnetic fcc Ni, α-Ga and rhombohedral Sb.", "No lower state came from starting with parallel or opposed spins."]}, "run_times": {"relaxation_and_ground_state": ["The learned potential PET-OMat, first guess at the structure, which DFT may not use (8 atoms): 11 s on 4 vCPUs (AMD EPYC).", "r²SCAN single point, 10 runs (8 atoms): from 9 s (375 k-points, light settings) to 19 s (375 k-points, spin-polarised, light settings) on 4 vCPUs, summing to 2.2 min.", "r²SCAN single point, 4 runs (16 atoms, spin-polarised, light settings): from 9 s (225 k-points) to 27 s (288 k-points) on 16 vCPUs (AMD EPYC), summing to 73 s.", "r²SCAN relaxation (8 atoms, 405 k-points, 5 steps): 8 s on 16 vCPUs (AMD EPYC).", "r²SCAN single point with band energies (8 atoms, 450 k-points, bands at 212 k-points): 11 s on 16 vCPUs (AMD EPYC).", "r²SCAN single point with density of states (8 atoms, 196 k-points, 1,568-point k-mesh for the density of states): 22 s on 4 vCPUs (AMD EPYC).", "r²SCAN+SOC single point with density of states (8 atoms, 196 k-points, 1,568-point k-mesh for the density of states): 15 s on 16 vCPUs (AMD EPYC).", "Together these used 40 vCPU-minutes."]}}